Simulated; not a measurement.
{"formula": "BaCu6Ge2S8", "space_group": "Pbcm", "property": "Bader charges", "method": {"name": "r²SCAN, with Bader's analysis of the density", "program": "our DFT code", "known_error": "In our tests on over 100 crystals, our DFT code's and VASP's mean charges of an element differed by 0.01 e in the median, and by about 0.3 e at most, in perchlorates, where our DFT code's match a calculation with all the electrons."}, "notes": ["Sites are numbered by element in the order of the structure's list, and are given only where an element's atoms differ by 0.05 e or more.", "A Bader charge is not an oxidation state: in a salt it's usually smaller, and in an alloy it also counts how the atoms share the space.", "Our own script averages the atoms' charges, and gives any maximum of the density on a bond between two like atoms of a non-metal or metalloid to those atoms.", "The remaining notes are on the crystal's structure and ground state.", "r²SCAN puts Cu's and Ag's filled d levels too high, so such a compound's gap is typically 0.6 to 1.1 eV too narrow, and can close."], "values": {"mean_charges_e": {"Ba": 1.5, "Cu": 0.5, "Ge": 1.35, "S": -0.9}, "charges_of_unlike_sites_e": {"S1": -0.96, "S2": -0.98, "S3": -0.85, "S4": -0.91, "S5": -0.87}, "mean_basin_volumes_Å3": {"Ba": 25.4, "Cu": 13.9, "Ge": 12.9, "S": 23.2}}, "structure": {"cell": {"a": 6.109, "b": 11.979, "c": 17.485}, "sites": [["Ba", "4d", 0.0693, 0.2281, 0.25], ["Cu", "8e", 0.0517, 0.0042, 0.6285], ["Cu", "8e", 0.4424, 0.5926, 0.5469], ["Cu", "8e", 0.4924, 0.2059, 0.1247], ["Ge", "4c", 0.0082, 0.25, 0], ["Ge", "4d", 0.4566, 0.9573, 0.25], ["S", "4d", 0.1903, 0.4962, 0.25], ["S", "4d", 0.4219, 0.7716, 0.25], ["S", "8e", 0.2251, 0.63, 0.0556], ["S", "8e", 0.2285, 0.1656, 0.584], ["S", "8e", 0.3128, 0.0269, 0.1404]], "relaxed_in": "r²SCAN", "starting_structure": "a calculated one from the Materials Project"}, "ground_state": {"method": "r²SCAN", "program": "our DFT code", "energy_above_hull_meV_per_atom": 24, "magnetic_order": "none"}, "run_times": {"this_property": ["Our DFT code, r²SCAN single point with Bader charges (68 atoms, 36 k-points): 1.7 min on 16 vCPUs (AMD EPYC)."]}}